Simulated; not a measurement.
{"material": "amorphous SiO₂/largely crystalline HfO₂ with an oxide layer of 50% Ga and 50% Po", "family": "dipole layers between amorphous silica and largely crystalline hafnia", "design": {"dopant": "Ga", "codopant": "Po", "share": 50}, "added_cations_1e14_per_cm2": {"Ga": 3.63, "Po": 3.63}, "method": "Learned potentials made this structure. NEP89 quenched the two films, and PET-MAD relaxed them, and then, with every mass set to 25 u, melted the middle of the stack at 5000 K, held it at 3200 K for 4.5 ps, cooled it to 1400 K in 9 ps and then to 100 K, and relaxed it. r²SCAN at 500 eV (PAW, Γ point, dipole correction) then relaxed it for up to 12 steps, towards 0.12 eV/Å. Atoms tagged 0 stayed where the potentials put them, and those tagged 2 moved as one body. The undoped stacks' and crystalline oxides' values were calculated beforehand in the DFT code, with the same PAW files. A threshold shift is the vacuum step of a blank, which is the same stack with a layer of HfO₂, less this stack's.", "check_against_measurements": "This method missed its check: for six elements, differences between mean shifts were 0.32 V off, where 0.25 was allowed and predicting no change gives 0.44. That supports a large change's direction, and not its size. The other quantities are unchecked. No measured shift was compared for Ga. No measured shift was compared for Po.", "limits": "There is no silicon channel, gate metal or fixed charge, and the layer was put at the interface by hand. The potentials have no explicit long-range electrostatics. PET-MAD's energies favour large dipoles more than r²SCAN's do, so it probably exaggerates differences between layers. The slab's free faces can set its gap. The melt's height is fixed by an assumed volume for each oxide, which the added thickness mostly repeats.", "note": "This is one small glass. Its step scatters from glass to glass by 0.6 to 1.2 V, depending on the layer, so only the mean of many is a prediction. A state's shares are as the DFT code divides it among the atoms, and another division would give other shares.", "zero_of_the_shifts": "The blank only adds HfO₂ to HfO₂, which should shift nothing, yet its vacuum step lies 0.26 ± 0.05 V from that of the stack with no layer, for an unknown cause. So the zero of these shifts is unsure by about that much, and those from the blank were mostly more negative than the measured ones.", "threshold_shift_of_all_cells_V": {"mean": -0.516, "standard_error": 0.066, "cells": 127, "mean_from_the_stack_with_no_layer": -0.252}, "r2SCAN": {"vacuum_step_hafnia_less_silica_eV": 1.129, "slab_gap_eV": 2.038, "highest_filled_state_shares": {"Si": 0.0, "O": 0.96, "Hf": 0.04, "Ga": 0.0, "Po": 0.0}, "lowest_empty_state_shares": {"Si": 0.01, "O": 0.5, "Hf": 0.03, "Ga": 0.02, "Po": 0.44}, "threshold_shift_V": -2.907, "largest_force_left_eV_per_angstrom": 0.454, "dopants": {"Ga": {"effective_coordination_number": 4.23, "oxygen_bond_angstrom": 1.883, "share_of_its_oxygens_on_Si": 0.19, "share_of_its_oxygens_on_Hf": 0.62}, "Po": {"effective_coordination_number": 3.25, "oxygen_bond_angstrom": 2.038, "share_of_its_oxygens_on_Si": 0.15, "share_of_its_oxygens_on_Hf": 0.62}}, "Si_O_Si_bridges": 45, "oxygens_on_one_Si": 6, "O_O_bonds": 0}, "structure_from_the_learned_potentials": {"cell_angstrom": [10.5, 10.5, 29.0], "elements": "Si O O Si O O O O O O O O O O Si O O O O Si O Si O Si O O O Si O O Si O Si Si O O O O O Si O O Si Si Si Si Si O O O O O O Si Si O O O Si Si Si Si O O O O O O Si Si O O O O O Hf O O Hf Hf O O O Hf Hf O Hf O Hf O O Hf O O O O O O O O O O Hf Hf O Hf O Hf Hf Hf O O Hf O O O O O O O O Hf O O O O O O Hf O O Hf O Hf Hf O Hf O Hf Hf Hf O O O Ga O Ga O O Ga O O O O Ga O Po O O O O O Po Po Po O", "tags": "0110000011001011011111110101001001100110111010111110011011000011000001101222211212122212221112222212212111211111211122111211212112221111222121221111111111111111111111", "positions_angstrom": [[5.218, 5.362, 7.903], [1.838, 6.286, 11.259], [8.469, 3.761, 9.299], [4.324, 3.213, 6.014], [1.137, 1.319, 5.83], [6.629, 0.207, 6.032], [0.399, 10.289, 7.984], [4.559, 6.758, 7.344], [2.974, 4.63, 9.625], [8.017, 7.449, 17.683], [2.836, 3.386, 5.372], [2.194, 7.564, 6.56], [0.888, 8.317, 9.864], [7.838, 1.337, 8.15], [1.938, 3.426, 9.198], [9.852, 6.121, 10.034], [4.456, 1.588, 6.143], [8.801, 8.886, 9.569], [7.132, 6.893, 10.829], [9.738, 1.57, 11.961], [5.638, 5.28, 9.425], [4.66, 9.608, 9.249], [3.179, 1.292, 12.551], [6.94, 2.837, 12.018], [0.028, 6.51, 5.412], [7.253, 9.339, 11.749], [10.154, 7.907, 7.565], [0.48, 7.043, 10.814], [5.563, 3.87, 5.138], [4.366, 4.037, 7.437], [2.232, 2.441, 11.846], [4.326, 9.26, 6.192], [7.028, 4.199, 5.84], [9.677, 4.82, 9.027], [10.279, 7.747, 12.11], [3.38, 8.829, 8.556], [7.637, 2.713, 6.048], [5.996, 8.709, 9.524], [4.095, 10.346, 10.539], [1.472, 2.885, 6.109], [4.5, 5.902, 11.547], [6.737, 10.24, 14.312], [6.392, 9.148, 13.146], [0.607, 7.782, 6.242], [3.046, 5.222, 11.155], [0.201, 0.11, 6.363], [7.389, 8.488, 10.351], [6.757, 4.49, 11.777], [0.654, 2.37, 12.279], [8.497, 2.508, 12.552], [4.038, 7.001, 15.073], [1.792, 2.91, 7.7], [9.182, 0.542, 6.051], [6.025, 5.674, 10.914], [8.163, 2.16, 9.517], [9.522, 5.233, 7.461], [6.883, 2.151, 10.528], [2.271, 2.216, 10.23], [10.381, 8.952, 8.797], [7.81, 1.194, 6.548], [5.103, 0.162, 6.584], [3.623, 8.076, 7.131], [0.471, 3.992, 9.496], [9.411, 1.466, 10.355], [5.194, 0.178, 8.192], [0.514, 9.245, 5.528], [6.644, 5.122, 7.135], [0.252, 3.848, 5.636], [9.777, 5.136, 5.874], [3.523, 10.241, 12.027], [2.808, 3.939, 12.154], [8.309, 4.967, 5.152], [9.065, 7.349, 15.098], [5.456, 8.442, 22.037], [5.457, 5.723, 21.853], [1.959, 6.977, 23.434], [1.958, 5.724, 21.853], [3.543, 0.087, 15.338], [8.054, 5.831, 16.644], [5.454, 1.722, 23.426], [8.672, 1.944, 16.194], [3.704, 0.429, 23.791], [3.731, 9.572, 19.944], [7.205, 9.56, 22.323], [0.206, 4.315, 22.34], [1.953, 3.197, 22.044], [1.308, 2.021, 17.673], [7.203, 2.869, 23.86], [8.953, 1.722, 23.429], [8.956, 3.2, 22.048], [8.463, 10.156, 17.762], [8.969, 0.346, 19.706], [10.009, 5.134, 16.322], [7.205, 8.124, 23.857], [1.949, 0.474, 21.839], [8.96, 5.728, 21.859], [8.953, 0.475, 21.84], [1.958, 8.444, 22.036], [3.851, 5.624, 18.131], [0.204, 2.869, 23.862], [5.454, 0.471, 21.839], [3.703, 4.5, 20.31], [3.706, 4.312, 22.333], [3.977, 0.042, 18.049], [0.18, 4.513, 20.166], [6.753, 2.247, 17.698], [3.707, 8.126, 23.855], [1.995, 5.278, 19.62], [6.679, 8.681, 18.496], [1.853, 9.112, 19.537], [4.974, 8.773, 17.37], [0.541, 0.345, 16.381], [5.457, 6.976, 23.435], [7.794, 5.016, 14.601], [1.889, 7.171, 19.177], [1.968, 0.481, 18.741], [7.203, 0.427, 23.796], [3.709, 5.68, 23.808], [2.479, 9.033, 17.383], [3.954, 4.04, 15.541], [2.216, 9.377, 12.161], [3.707, 9.56, 22.319], [5.872, 7.141, 19.375], [1.974, 3.861, 18.177], [7.207, 5.681, 23.813], [7.774, 1.988, 19.519], [8.957, 8.447, 22.045], [0.035, 9.617, 20.181], [5.129, 1.033, 14.479], [5.456, 3.196, 22.041], [0.214, 5.681, 23.816], [1.953, 1.722, 23.427], [0.899, 8.707, 14.625], [5.463, 5.281, 19.663], [3.518, 7.234, 16.999], [8.11, 4.108, 17.79], [0.208, 9.562, 22.321], [0.201, 0.427, 23.796], [8.959, 6.979, 23.441], [8.945, 3.654, 19.551], [7.206, 4.314, 22.338], [3.414, 1.906, 17.376], [3.704, 2.87, 23.857], [0.211, 8.125, 23.855], [0.571, 9.246, 12.889], [5.952, 1.953, 15.896], [1.953, 9.767, 15.728], [1.159, 2.85, 15.734], [6.597, 7.608, 13.6], [3.776, 3.771, 17.374], [5.819, 2.289, 13.003], [6.059, 5.805, 16.415], [7.452, 9.584, 20.134], [1.747, 6.697, 16.375], [0.414, 6.76, 15.254], [7.24, 4.516, 20.249], [9.06, 10.5, 15.856], [4.817, 9.721, 12.907], [5.885, 0.53, 18.283], [10.194, 2.015, 18.937], [9.902, 0.168, 12.752], [0.076, 5.519, 13.804], [8.537, 6.443, 13.32], [10.049, 3.652, 14.93], [5.151, 5.392, 14.661], [5.443, 3.596, 18.293]]}, "structure_after_r2SCAN": {"cell_angstrom": [10.5, 10.5, 29.0], "elements": "Si O O Si O O O O O O O O O O Si O O O O Si O Si O Si O O O Si O O Si O Si Si O O O O O Si O O Si Si Si Si Si O O O O O O Si Si O O O Si Si Si Si O O O O O O Si Si O O O O O Hf O O Hf Hf O O O Hf Hf O Hf O Hf O O Hf O O O O O O O O O O Hf Hf O Hf O Hf Hf Hf O O Hf O O O O O O O O Hf O O O O O O Hf O O Hf O Hf Hf O Hf O Hf Hf Hf O O O Ga O Ga O O Ga O O O O Ga O Po O O O O O Po Po Po O", "tags": "0110000011001011011111110101001001100110111010111110011011000011000001101222211212122212221112222212212111211111211122111211212112221111222121221111111111111111111111", "positions_angstrom": [[5.218, 5.362, 7.903], [1.801, 6.322, 11.271], [8.445, 3.788, 9.284], [4.324, 3.213, 6.014], [1.137, 1.319, 5.83], [6.629, 0.207, 6.032], [0.399, 10.289, 7.984], [4.559, 6.758, 7.344], [2.944, 4.688, 9.598], [7.999, 7.763, 17.672], [2.836, 3.386, 5.372], [2.194, 7.564, 6.56], [0.891, 8.319, 9.85], [7.838, 1.337, 8.15], [1.921, 3.464, 9.187], [9.829, 6.145, 10.052], [4.456, 1.588, 6.143], [8.794, 8.899, 9.563], [7.111, 6.936, 10.838], [9.714, 1.648, 11.954], [5.644, 5.3, 9.42], [4.645, 9.625, 9.26], [3.151, 1.357, 12.507], [6.915, 2.894, 12.009], [0.028, 6.51, 5.412], [7.238, 9.394, 11.745], [10.154, 7.907, 7.565], [0.446, 7.09, 10.84], [5.563, 3.87, 5.138], [4.366, 4.037, 7.437], [2.204, 2.496, 11.825], [4.326, 9.26, 6.192], [7.028, 4.199, 5.84], [9.656, 4.848, 9.039], [10.25, 7.84, 12.102], [3.38, 8.829, 8.556], [7.637, 2.713, 6.048], [5.98, 8.732, 9.537], [4.061, 10.379, 10.526], [1.472, 2.885, 6.109], [4.467, 5.965, 11.503], [6.709, 10.32, 14.293], [6.347, 9.23, 13.142], [0.607, 7.782, 6.242], [3.017, 5.272, 11.135], [0.201, 0.11, 6.363], [7.377, 8.528, 10.363], [6.726, 4.541, 11.775], [0.629, 2.449, 12.254], [8.478, 2.595, 12.528], [3.925, 7.289, 15.261], [1.792, 2.91, 7.7], [9.182, 0.542, 6.051], [6.004, 5.722, 10.912], [8.138, 2.188, 9.514], [9.522, 5.233, 7.461], [6.855, 2.195, 10.52], [2.25, 2.259, 10.212], [10.381, 8.952, 8.797], [7.81, 1.194, 6.548], [5.103, 0.162, 6.584], [3.623, 8.076, 7.131], [0.453, 4.021, 9.479], [9.391, 1.515, 10.347], [5.194, 0.178, 8.192], [0.514, 9.245, 5.528], [6.644, 5.122, 7.135], [0.252, 3.848, 5.636], [9.777, 5.136, 5.874], [3.491, 10.301, 12.027], [2.787, 3.992, 12.127], [8.309, 4.967, 5.152], [8.999, 7.571, 15.08], [5.386, 8.716, 22.106], [5.387, 5.997, 21.922], [1.889, 7.251, 23.503], [1.888, 5.998, 21.922], [3.441, 0.293, 15.188], [8.003, 6.087, 16.722], [5.384, 1.996, 23.495], [8.679, 2.218, 16.214], [3.634, 0.703, 23.86], [3.688, 9.829, 20.064], [7.135, 9.834, 22.392], [0.136, 4.589, 22.409], [1.883, 3.471, 22.113], [1.263, 2.264, 17.799], [7.132, 3.143, 23.929], [8.883, 1.996, 23.498], [8.886, 3.474, 22.116], [8.393, 10.48, 17.804], [8.895, 0.619, 19.812], [9.951, 5.356, 16.362], [7.135, 8.398, 23.926], [1.879, 0.747, 21.908], [8.89, 6.002, 21.928], [8.882, 0.749, 21.909], [1.888, 8.718, 22.105], [3.819, 5.852, 18.171], [0.134, 3.142, 23.931], [5.384, 0.745, 21.908], [3.624, 4.755, 20.371], [3.636, 4.586, 22.402], [3.931, 0.315, 18.24], [0.116, 4.812, 20.21], [6.689, 2.49, 17.778], [3.637, 8.399, 23.924], [1.936, 5.553, 19.708], [6.63, 8.929, 18.559], [1.787, 9.399, 19.681], [4.881, 9.051, 17.49], [0.478, 0.564, 16.461], [5.387, 7.25, 23.504], [7.769, 5.168, 14.675], [2.019, 7.468, 19.204], [1.926, 0.779, 18.924], [7.132, 0.701, 23.864], [3.639, 5.954, 23.877], [2.405, 9.396, 17.471], [3.89, 4.301, 15.618], [2.171, 9.448, 12.138], [3.637, 9.834, 22.388], [5.867, 7.36, 19.397], [1.925, 4.099, 18.27], [7.137, 5.955, 23.882], [7.71, 2.258, 19.568], [8.887, 8.72, 22.114], [-0.053, 9.867, 20.238], [5.13, 1.137, 14.519], [5.386, 3.47, 22.11], [0.144, 5.955, 23.885], [1.882, 1.996, 23.496], [0.838, 8.923, 14.671], [5.399, 5.522, 19.752], [3.373, 7.534, 17.205], [8.055, 4.381, 17.86], [0.138, 9.836, 22.39], [0.131, 0.701, 23.865], [8.889, 7.253, 23.51], [8.88, 3.932, 19.642], [7.136, 4.588, 22.407], [3.358, 2.116, 17.411], [3.634, 3.144, 23.926], [0.141, 8.399, 23.924], [0.543, 9.339, 12.908], [5.951, 2.046, 15.941], [1.908, 10.006, 15.771], [1.084, 3.076, 15.841], [6.532, 7.688, 13.584], [3.7, 4.006, 17.445], [5.804, 2.354, 13.0], [6.047, 6.069, 16.457], [7.403, 9.833, 20.181], [1.601, 7.019, 16.525], [0.364, 6.983, 15.303], [7.165, 4.768, 20.309], [9.041, 10.772, 15.961], [4.78, 9.758, 12.88], [5.843, 0.785, 18.387], [10.123, 2.288, 19.008], [9.868, 0.251, 12.737], [0.041, 5.73, 13.861], [8.499, 6.55, 13.401], [9.986, 3.846, 15.039], [5.0, 5.709, 14.78], [5.376, 3.825, 18.344]]}, "run_times": ["melt and quench of 2 cells with the learned potential PET-MAD, 64 runs (166 atoms): 2,006 to 6,921 s each on 4 vCPUs (AMD EPYC, Intel Xeon).", "r²SCAN relaxation, 128 runs (166 atoms): 451 to 1,874 s each on 16 vCPUs (AMD EPYC, Intel Xeon).", "HSE06 single point, 4 runs (166 atoms): 658 to 1,834 s each on 16 vCPUs (AMD EPYC, Intel Xeon)."]}